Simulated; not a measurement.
{"formula": "Mg2CdTeSe2", "space_group": "Cmc2_1", "property": "electronic permittivity and Born charges", "method": {"name": "HSE06 perturbation theory, with the ions held, on the structure from r²SCAN+rVV10", "program": "dft", "known_error": "In our tests of HSE06 on 19 crystals without moments, the electronic permittivity was typically 2% from the measured one, and at worst 35% too low."}, "notes": ["Those differ slightly, which adds to the error of any difference between the runs, and can by itself fail a check.", "The indices and the reflectance, at normal incidence, hold well below the gap and above the vibrations, and the polarisability is by Clausius and Mossotti's relation. A single permittivity is a mean over directions, and the single index and the reflectance follow from the mean electronic permittivity. The principal indices are listed lowest first, and the birefringence is their spread.", "Tensors have x along a and y in the plane of a and b, and a Born tensor is that of the atom at its site's listed position, with a row for each direction of the field.", "The structure's stability wasn't tested in HSE06.", "The values leave out spin–orbit coupling.", "The remaining notes are on the crystal's structure and ground state.", "The gap in r²SCAN+rVV10 is typically 20 to 30% too narrow, by our tests.", "With spin–orbit coupling a gap in r²SCAN+rVV10 is usually too narrow, so it needn't be nearer the real one than the gap without."], "caution": "Some of these results are doubtful; see the notes after them.", "structure": {"cell": {"a": 13.077, "b": 7.498, "c": 7.064}, "sites": [["Mg", "8b", 0.1778, 0.156, 0], ["Cd", "4a", 0, 0.3163, 0.4743], ["Te", "4a", 0, 0.3206, 0.8734], ["Se", "8b", 0.1733, 0.1613, 0.3641]], "relaxed_in": "r²SCAN+rVV10", "starting_structure": "a calculated one from the Alexandria database"}, "values": {"electronic_permittivity": 5.07, "refractive_index": 2.25, "principal_refractive_indices": [2.24, 2.246, 2.267], "birefringence": 0.027, "reflectance_below_the_gap": 0.148, "electronic_polarisability_Å3_per_formula_unit": 23.8, "electronic_permittivity_tensor": [[5.05, 0, 0], [0, 5.02, 0], [0, 0, 5.14]], "born_charges_e": [{"site": "Mg", "mean": 1.94, "tensor": [[1.95, 0.17, -0.08], [-0.17, 1.92, 0.07], [0.13, -0.07, 1.95]]}, {"site": "Cd", "mean": 2.14, "tensor": [[2.08, 0, 0], [0, 2.06, 0.09], [0, -0.13, 2.27]]}, {"site": "Te", "mean": -1.84, "tensor": [[-1.77, 0, 0], [0, -1.79, 0.07], [0, -0.02, -1.97]]}, {"site": "Se", "mean": -2.09, "tensor": [[-2.1, -0.03, -0.01], [0.15, -2.06, 0], [0.06, -0.02, -2.1]]}]}, "ground_state": {"method": "r²SCAN+rVV10", "program": "dft", "energy_above_hull_meV_per_atom": 57, "magnetic_order": "none"}, "notes_on_the_results": {"notes": ["The field's k-mesh was a little too coarse. So HSE06's response is corrected by two thirds of the change that r²SCAN shows from that mesh to a converged one, since HSE06's electronic permittivity changed by about that share in our tests. Uncorrected, the mean electronic permittivity is 4.98."]}, "run_times": {"this_property": ["HSE06 single point (12 atoms, 16 k-points): 23 s on 16 vCPUs (AMD EPYC).", "HSE06 DFPT permittivity and Born charges with their ground state (12 atoms, 16 k-points): 21 min on 16 vCPUs (AMD EPYC).", "r²SCAN DFPT permittivity and Born charges with their ground state (12 atoms, 16 k-points): 4.3 min on 4 vCPUs (AMD EPYC).", "r²SCAN DFPT permittivity and Born charges with their ground state (12 atoms, 48 k-points, further k-points of its own for the field's response): 2.1 min on 4 vCPUs (Intel Xeon 6975P-C).", "Together these used 6.1 vCPU-hours."]}}